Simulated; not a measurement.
{"formula": "Ag2PbSnBr6", "space_group": "R-3", "property": "refractive index and optical absorption", "method": {"name": "r²SCAN with spin–orbit coupling, by independent particles, with the shift that would give HSE06's gap without the coupling, and without excitons, local fields or phonons", "program": "dft", "known_error": "In our tests it missed 15 measured gaps of compounds of Tl, Pb or Bi by 0.4 eV on average, mostly too low, and eight refractive indices were 4% too high."}, "notes": ["Each transition is smeared by 0.1 eV, which limits how well an onset is placed.", "If this is a halide perovskite, its gap with the coupling is far too narrow: in our tests by 0.5 eV with germanium, and in static cubic cells by 1.1 to 2.1 with tin and 1.5 with lead.", "The remaining notes are on the crystal's structure and ground state.", "r²SCAN+rVV10 puts Cu's and Ag's filled d levels too high, so such a compound's gap is typically 1 to 2 eV too narrow, and can close.", "With spin–orbit coupling a gap in r²SCAN+rVV10 is usually too narrow, so it needn't be nearer the real one than the gap without."], "caution": "The crystal's structure or ground state is in some doubt; see the notes after the results.", "structure": {"cell": {"a": 7.183, "c": 20.799}, "sites": [["Ag", "6c", 0, 0, 0.3315], ["Pb", "3a", 0, 0, 0], ["Sn", "3b", 0, 0, 0.5], ["Br", "18f", 0.0038, 0.3498, 0.9189]], "relaxed_in": "r²SCAN+rVV10", "starting_structure": "a calculated one from the Alexandria database"}, "values": {"refractive_index_at_long_wavelengths": 2.33, "electronic_permittivity": 5.44, "refractive_index_at_589_nm": 2.6, "refractive_index_at_589_nm_by_polarisation": {"across c": 2.58, "along c": 2.63}, "birefringence_at_long_wavelengths": 0.044, "birefringence_at_589_nm": 0.052, "abbe_number": null, "onset_of_direct_absorption_at_1_per_μm_eV": 2.27, "onset_above_band_gap_eV": 0.07, "onset_of_direct_absorption_at_10_per_μm_eV": 2.69, "direct_absorption_at_589_nm_per_μm": 0, "efficiency_of_an_ideal_solar_cell_0.5_μm_thick_by_direct_absorption_percent": 16.4}, "ground_state": {"method": "r²SCAN+rVV10", "program": "dft", "energy_above_hull_meV_per_atom": 43, "magnetic_order": "none"}, "notes_on_the_results": {"notes": ["Every transition is moved up by 0.33 eV, which without the coupling would make the least direct gap 2.87 eV, as in HSE06. The coupling narrows r²SCAN's least direct gap by 0.68 eV, to 1.86 eV, which the shift makes 2.19 eV. The band gap is taken as 2.19 eV too, since the change in r²SCAN's would leave the one in HSE06 at 2.21 eV, above that direct gap.", "The polarisations' onsets lie close together: their spread, from where one reaches 1 per μm to where all do, is 0.01 eV.", "Up to 9 eV, the mean ε₂, smoothed by 0.1 eV, has peaks of 5.6 at 4.8 eV, 5.5 at 5.8 eV and 4.6 at 7.7 eV.", "The mean index rises by 0.3502 from 656 to 486 nm, for an Abbe number of 4.6, which doesn't count, since the crystal absorbs at or near those wavelengths.", "Sunlight (AM1.5G) offers 10.8 mA/cm² above the band gap of 2.19 eV, of which a film 500 nm thick on a mirror, with no reflection at its front, absorbs 9.4. With only the radiative loss of a perfect absorber with that gap, a film's efficiency would be 16.4%.", "Without the coupling, by the same functional and shift, absorption would reach 1 per μm at 2.87 eV, which is 0.18 eV above its band gap of 2.69 eV; the index at 589 nm would be 2.47; the Abbe number would be 7.6; a film's efficiency would be 5.6%.", "The remaining notes are on the crystal's structure and ground state.", "The crystal's relaxation moved far from the starting structure.", "The crystal's relaxation began in space group R3 with 10 atoms in the primitive cell, and ended within 0.03 Å of the higher symmetry of space group R-3."]}, "run_times": {"this_property": ["r²SCAN single point, 2 runs (10 atoms): 9 s (162 k-points) and 11 s (50 k-points) on 4 vCPUs.", "r²SCAN single point with band energies, 2 runs (10 atoms, 50 k-points): 20 s (bands at 26 k-points) and 32 s (bands at 51 k-points) on 4 vCPUs (Intel Xeon).", "HSE06 single point with band energies (10 atoms, 50 k-points, bands at 3 k-points): 23 s on 16 vCPUs (AMD EPYC).", "r²SCAN+SOC single point with band energies (10 atoms, 50 k-points, with a search for the band edges over many further k-points): 24 s on 16 vCPUs (Intel Xeon).", "r²SCAN+SOC single point with independent-particle optics (10 atoms, 4×4×4 k-mesh, 12×12×12 k-mesh for the optics, 218 bands): 8.9 min on 16 vCPUs (Intel Xeon).", "r²SCAN single point with independent-particle optics (10 atoms, 4×4×4 k-mesh, 12×12×12 k-mesh for the optics, 109 bands): 41 s on 16 vCPUs (AMD EPYC).", "r²SCAN single point with independent-particle optics (10 atoms, 4×4×4 k-mesh, 109 bands, k·p interpolation between the k-points): 52 s on 4 vCPUs (Intel Xeon).", "Together these used 2.9 vCPU-hours."]}}